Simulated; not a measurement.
{"formula": "ZrB12", "space_group": "Fm-3m", "property": "surface energy and work function", "of": {"face": "(1 1 1)", "terminations": ["3 B, with Zr at 0.69 Å beneath it as cut", "6 B, with 3 B at 1.45 Å beneath it as cut"]}, "method": {"name": "r²SCAN on a slab", "program": "dft", "known_error": "In our r²SCAN tests, work functions were 0.2 eV too low on average and up to 0.7 (37 faces of 16 crystals), and five elements' mean surface energies within 21% of measurement; compounds' are untested."}, "notes": ["The surface stress is rough: in our test on one face of a metal, it went from 0.8 to 1.9 N/m with the mesh and the thickness.", "The cut breaks 25.4 B–B (1.77 Å) and 25.4 Zr–B (2.75 Å) bonds per nm², for the two new faces together.", "The slab's two sides differ, so its energy and stress are their means, and any pair of numbers is in the order of the terminations.", "The slab is bare and stoichiometric. A learned potential (PET-OMat) chose its cut and starting positions, from which r²SCAN relaxed it, with its middle held. A reconstruction may have been missed, and no other thickness was tried."], "values": {"mean_surface_energy_J_per_m2": 3.0, "work_function_eV": [5.34, 6.2], "mean_tensile_surface_stress_averaged_over_directions_N_per_m": 1.7, "outer_atoms_move_out_from_slab_middle_A": [{"B": -0.12}, {"B": 0.03}]}, "structure": {"cell": {"a": 7.393}, "sites": [["Zr", "4a", 0, 0, 0], ["B", "48i", 0.5, 0.1696, 0.1696]], "relaxed_in": "r²SCAN", "starting_structure": "a measured one from the Crystallography Open Database", "slab": {"atoms": 39, "thickness_A": 12.8, "surface_cell": {"a": 5.23, "b": 5.23, "gamma": 120.0}}}, "ground_state": {"method": "r²SCAN", "program": "dft", "energy_above_hull_meV_per_atom": 17, "magnetic_order": "none"}, "run_times": {"this_property": ["The learned potential PET-OMat, screening and relaxations of candidate slabs, 3 runs (at most 112 atoms): from 1.9 min (1 face) to 3.5 min (7 faces) on 16 vCPUs, summing to 7.4 min.", "r²SCAN relaxation in a fixed cell, 4 runs (cell with vacuum): from 31 s (39 atoms, 49 k-points, 5 steps) to 17 min (104 atoms, 21 k-points, 13 steps) on 16 vCPUs (AMD EPYC), summing to 21 min.", "r²SCAN single point, 6 runs: from 21 s (39 atoms, 121 k-points, cell with vacuum) to 61 s (104 atoms, 44 k-points, cell with vacuum) on 16 vCPUs (AMD EPYC), summing to 3.8 min.", "r²SCAN single point, 2 runs (13 atoms): 25 s (1,936 k-points) and 1.9 min (2,200 k-points) on 4 vCPUs (AMD EPYC).", "Together these used 8.7 vCPU-hours.", "These runs were for 4 cuts of its faces together."]}}